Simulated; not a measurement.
{"step": "AlH3(N(CH3)3)* → AlH3* + N(CH3)3*", "covered_by": "Cl*, 10 in the cell, or 7.2 a nm²", "face": "Al₃Ta(110)", "about": "Part of a network of reactions for the thermal atomic layer deposition of Al3Ta on itself. The slab was cut from the crystal at rev-vdW-DF2's lattice (a = 3.846, c = 8.550 Å), and is 8.1 Å thick, with its lowest 57% of atoms held and Al outermost. In rev-vdW-DF2 it had the lowest surface energy of 23 endings of 9 low-index faces that aren't polar, each in its smallest cell, at chemical potentials midway between those of the film's equilibria with its two neighbouring solids. In rev-vdW-DF2's tests of this slab with Cl, CO and an adatom, a finer k-mesh than the energies' moved an energy of adsorption by up to 0.01 eV (0.7%), a wider cell (where the site was the same) by 0.01 eV (0.6%), and more held layers by 0.04 eV (2.3%), where the percentages are of those energies' mean size.", "method": "Plane-wave PAW DFT in our DFT code. rev-vdW-DF2 made the structures and vibrations, from starts that learned potentials proposed, and r²SCAN+rVV10, optB88-vdW and RPBE are single points on those structures. optB88-vdW is close kin to rev-vdW-DF2, so their agreement shows little. RPBE has no dispersion, so it binds large fragments too weakly, to the slab and to each other. A star marks what is adsorbed. Energies are electronic, with no zero-point energy unless they say so. PET-MAD ran with D3 dispersion. The slab is Al66Ta18, with its lowest 48 atoms held, in a cell of 1.40 nm² by 27.5 Å, with a dipole correction. Its k-mesh is 2×2 shifted for structures and 3×3 for energies, which are extrapolated from a Gaussian smearing of 0.2 eV. Each energy had a search for lower electronic states. rev-vdW-DF2's also tested for a magnet, and the other methods have spin only where it found one. In a bond or a structure the slab's atoms are marked (s) and the layer's (l), and z is from the slab's highest atom under the layer alone. Atoms count as bonded within 1.22 times the sum of their covalent radii plus 0.1 Å, and hollows of different stacking aren't told apart. Wavenumbers are with the slab held still, so by the reduced mass the stretch of a bond to one of its atoms is too low, by up to about half where that atom is much the lighter. The layer is held still too, so the stretch of a heavy atom's bond to one of its light atoms can be several times too low. The layer's copies are spectators, and whatever the equation names is added to them. Every structure has that same count, which stay whole on the slab but are arranged anew, and its energy is taken against the layer alone, as its own search arranged it, which needn't be the lowest way. What is added can squeeze the spectators into the rest of a small cell, which can cost more than on a wide face at this coverage. Only a metal atom that is added, bare or in a complex, may bond to spectators, and not if one of its ligands is their like. Any other bond to one counts as another species, and so as another step. Whether such a layer would form, or last at a process's temperature, isn't tested here. Each reactant and product is at its lowest found, in a cell of its own with the whole layer. But AlH3(N(CH3)3)* was sought by landing the free molecule, so a lower form may lie behind a barrier. A path may pass through such a form, and the values still count from the given one.", "the_layer_alone_in_rev-vdW-DF2": {"copies_by_their_bonds": {"Cl to 2 Al": 8, "Cl to 1 Al": 1, "Cl to 2 Al and 1 Ta": 1}, "it_rebuilds_the_face": "It moves atoms of the slab by up to about 1.4 Å."}, "search": "The learned potential PET-MAD began 18 scans and 40 guesses with the bonds half made, tried tops in 80 further arrangements of the spectators, and refined the lowest. DFT tried 3 of its lowest paths, and a lower one may exist. Moves between sites, of the spectators too, are taken to be faster than the step.", "known_errors": ["Against 15 barriers of small molecules on Ru, Rh, Ir and NiAl, derived from measurements (three are those of functionals that match molecular beams, one of them RPBE), the mean absolute error was 0.41 eV (46% of the mean size) in rev-vdW-DF2, 0.50 (55%) in r²SCAN+rVV10, 0.35 (39%) in optB88-vdW and 0.16 (18%) in RPBE. On average rev-vdW-DF2 put the 7 from the gas 0.56 eV (77%) too low, the 5 splittings on the surface 0.29 eV (31%) too low and the 3 recombinations 0.28 eV (22%) too high. In rev-vdW-DF2, 29 differences between them of over 0.2 eV (0.87 on average) were 58% off, and 86% had the right sign. So rev-vdW-DF2 missed our pass mark (0.2 eV and 25%, with differences under 50% off and 85% right in sign). RPBE met it. Trends between faces are barely tested. No measured case had a halogen, a precursor or a large ligand, or was on Mo or a silicide.", "In all 26 whole reactions that were checked against tabulated enthalpies (of metal halides, carbonyls and RuO₄), all four methods put the way from the gaseous precursor to the film too far uphill, by a mean 1.6 to 1.9 eV a molecule (47% to 57% of the mean size). Their spread doesn't show this error, and how it's shared among the steps is unknown.", "That check is of clean faces. Among spectators only two values were checked, water's binding among O on Ru and CO's barrier to burning among O on Rh (with 0.44 of a layer, against the measured 0.5), and the mean absolute error was 0.18 eV (20% of the mean size) in rev-vdW-DF2, 0.33 (37%) in r²SCAN+rVV10, 0.18 (21%) in optB88-vdW and 0.27 (30%) in RPBE. These are too few for a pass.", "A lower arrangement may exist. A fragment that is no step's reactant has seldom had such a start.", "Of 161 random states and tops on covered faces, a search twice as long from another seed found one lower by over 0.1 eV for 29 (18%), by 1.12 eV at most, and only a higher one for 25. It found one for 1 of the 2 that had none.", "In 14 random cases with no spin in the narrower cells, VASP's r²SCAN+rVV10 gave the saddles' heights over their two ends within 0.008 eV of this program's on average (1.0% of their mean size), and 0.04 eV at worst."], "outcome": "The top is a saddle that was converged on DFT's forces, with a negative curvature along its mode. DFT relaxations from its two sides gave the structures before and after it. Those could stop at 0.05 eV/Å, so either may be a shelf and no true minimum.", "top_above_the_reactants_eV": {"covered": {"rev-vdW-DF2": 1.24, "r²SCAN+rVV10": 1.46, "optB88-vdW": 1.27, "RPBE": 0.81, "range": "0.65 eV, 54% of their mean size (0.22 eV without RPBE)"}, "clean": {"rev-vdW-DF2": 0.57, "r²SCAN+rVV10": 0.7, "optB88-vdW": 0.55, "RPBE": 0.46}}, "top_above_the_free_molecule_eV": {"covered": {"r²SCAN+rVV10": -0.43, "optB88-vdW": -0.34, "RPBE": 0.66, "signs": "differ, but only by RPBE's"}, "clean": {"rev-vdW-DF2": -1.03, "r²SCAN+rVV10": -1.13, "optB88-vdW": -0.98, "RPBE": -0.3}}, "rise_of_the_top_from_the_clean_face_eV": {"r²SCAN+rVV10": 0.7, "optB88-vdW": 0.64, "RPBE": 0.96, "signs": "agree"}, "entrance": "PET-MAD pressed the molecule through the layer onto the slab and lifted it off in several ways, and DFT relaxed only the highest point of the lowest one or two, with the height of its centre held and springs that keep its bonds from stretching far, which can raise it. A point whose layer then moved by over 0.8 Å is passed over, so the easiest way in may be lower. It lay 3.3 Å from the slab, and at -0.32 eV against the free molecule in rev-vdW-DF2. So no clear barrier over the gas was seen, but the potential may hide one further in. The layer moved by up to 0.6 Å in that relaxation, so a point further in may lie higher.", "rates": {"about": "By transition-state theory, at kT/h over the highest in free energy of the top and the two sides, with no tunnelling, diffusion or count of equivalent paths. Where two fragments meet, a constant is per site, and is to be multiplied by both coverages. The adsorbate's atoms vibrate harmonically on a rigid slab, with imaginary modes and those under 50 cm⁻¹ raised to that, which understates the entropy of what is loosely bound. They leave out the layer's own vibrations and the entropy of its arrangements. The products apart have no energy here, so no rise to them is counted.", "°C": [200, 300, 400], "forward": {"rev-vdW-DF2_zero_point_change_to_the_top_eV": -0.09, "rev-vdW-DF2_prefactor_over_the_top_at_300_°C_per_s": "5.6e+13", "log10_rate_constant_per_s": {"rev-vdW-DF2": [1.5, 3.7, 5.2], "r²SCAN+rVV10": [-1.0, 1.7, 3.5], "optB88-vdW": [1.1, 3.4, 5.0], "RPBE": [6.0, 7.4, 8.4], "range": [7.0, 5.7, 4.9], "range_without_RPBE": [2.5, 2.0, 1.7]}}, "from_the_gas": {"about": "Of an ideal gas that is trapped at every collision, and then either leaves or takes this step, on 15 sites a nm². It assumes a free way to where the path begins, which may be a ready hole in the layer, so the real chance may be orders of magnitude lower.", "collisions_per_site_and_s_at_10_Pa": [8600.0, 7800.0, 7200.0], "log10_chance_per_collision_if_the_way_in_is_free": {"rev-vdW-DF2": [-0.7, -1.2, -1.5], "r²SCAN+rVV10": [-0.2, -0.6, -1.0], "optB88-vdW": [-0.9, -1.4, -1.7], "RPBE": [-11.5, -10.2, -9.2], "range": [11.3, 9.6, 8.2], "range_without_RPBE": [0.7, 0.8, 0.7]}}}, "in_rev-vdW-DF2": {"apart": {"AlH3(N(CH3)3)*": "Al to 2 Al and 1 Ta; H to 1 Ta; H to 1 Al; Al to a spectator's Cl"}, "along_the_path": {"before": {"eV_against_the_top_on_the_structures_mesh": -1.04, "parting_Al1–N6_Å": 2.08, "bonded": "Al to 3 Al and 1 Ta; H to 1 Al (×2); H to 1 Ta"}, "top": {"eV_against_the_top_on_the_structures_mesh": 0.0, "parting_Al1–N6_Å": 3.55, "bonded": "Al to 2 Al and 1 Ta; H to 1 Al and 1 Ta; H to 1 Al"}, "after": {"eV_against_the_top_on_the_structures_mesh": -0.18, "parting_Al1–N6_Å": 4.67, "bonded": "Al to 2 Al and 1 Ta; H to 2 Al and 1 Ta; H to 1 Al; Al to a spectator's Cl"}}, "at_the_top": {"bonds_to_the_slab_Å": {"Al1–Al(s)": [2.6, 2.98], "Al1–Ta(s)": [2.69], "H16–Ta(s)": [1.87], "H16–Al(s)": [1.98], "H17–Al(s)": [1.69]}, "own_bonds_Å": {"C2–N6": 1.46, "N6–C7": 1.46, "N6–C11": 1.46, "Al1–H15": 1.57, "Al1–H17": 1.72}, "bader_charge_e": -0.68, "bader_charges_e": {"Al1": 1.51, "C2": 0.34, "N6": -0.95, "C7": 0.33, "C11": 0.33}, "work_function_eV": {"the_layer_alone": 5.32, "with_it": 5.04}, "wavenumbers_cm-1": "22i 44 53 62 114 121 135 221 257 264 283 295 353 385 403 417 421 566 569 702 818 1023 1024 1033 1081 1082 1153 1253 1256 1346 1389 1389 1424 1428 1429 1433 1449 1456 1457 1482 1535 1974 2824 2826 2837 2969 2970 2973 3014 3017 3022", "to_the_nearest_spectators_Å": ["H17–Cl(l) 2.56", "H3–Cl(l) 2.84", "H16–Cl(l) 2.97"], "structure_Å": "Al1 0.00 0.00 0.55; C2 2.40 1.66 4.22; H3 3.38 1.30 3.90; H4 2.24 2.67 3.80; H5 2.40 1.74 5.33; N6 1.36 0.76 3.74; C7 1.61 -0.60 4.19; H8 1.59 -0.68 5.30; H9 0.84 -1.28 3.79; H10 2.59 -0.94 3.84; C11 0.04 1.22 4.16; H12 -0.05 1.24 5.27; H13 -0.74 0.56 3.77; H14 -0.14 2.24 3.78; H15 -0.26 -0.69 1.93; H16 1.68 -0.83 -0.42; H17 -1.02 1.37 0.71; Ta(s) 0.84 -0.28 -2.00; Al(s) -0.58 2.21 -0.68; Al(s) -0.56 -2.56 -0.88; Al(s) 2.27 -2.71 -0.57; Cl(l) -3.47 1.42 1.47; Cl(l) 3.80 1.40 1.09; Cl(l) 3.83 -2.13 1.16"}}, "notes": ["Past the top further bonds part, to give AlH2* + N(CH3)3* + H*, so the path doesn't end at the equation's products."], "doubts": ["Some of these results are doubtful; see the notes after them."], "notes_on_the_results": {"doubts": ["AlH3(N(CH3)3)*, with the layer, moves an atom of the slab by about 1.68 Å, so it doesn't simply lie on the face as that was cut.", "In rev-vdW-DF2 1 of 6 starts of AlH3(N(CH3)3)* didn't stay as they were. The lowest of those moved an atom of the surface by 2.5 Å, 0.00 eV below the given state, which may be short-lived.", "The top, with the layer, moves an atom of the slab by about 1.45 Å, so it doesn't simply lie on the face as that was cut."]}, "run_times": ["a search for a fragment's layers with the learned potential PET-MAD (108 atoms): 2,797 s on 16 vCPUs (AMD EPYC).", "anneals by molecular dynamics, and relaxations with a learned potential, and not DFT (94 atoms): 126 s on one shared H100.", "relaxations with a learned potential, and not DFT (94 atoms): 1 s on one shared H100.", "rev-vdW-DF2 relaxation of a slab in our DFT code, 5 runs (94 atoms): 97 to 140 s each on 16 vCPUs (AMD EPYC).", "rev-vdW-DF2 single point on a slab in our DFT code, with a search for lower electronic states, 4 runs (94 to 111 atoms): 23 to 478 s each on 16 vCPUs (AMD EPYC, Intel Xeon).", "a search for a fragment's poses with the learned potential PET-MAD (101 atoms): 1,610 s on 16 vCPUs (AMD EPYC).", "a search for a step's saddles with the learned potential PET-MAD, 2 runs (101 to 111 atoms): 1,665 to 2,747 s each on 16 vCPUs (AMD EPYC, Intel Xeon).", "a search for a fragment's poses among spectators with the learned potential PET-MAD (111 atoms): 1,826 s on 16 vCPUs (AMD EPYC).", "rev-vdW-DF2 search for a saddle and its ends in our DFT code, with the learned potential PET-MAD choosing the steps (111 atoms): 6,652 s on 16 vCPUs (Intel Xeon).", "r²SCAN+rVV10 single point on a slab in our DFT code, with a search for lower electronic states, 2 runs (94 to 111 atoms): 334 to 404 s each on 16 vCPUs (Intel Xeon).", "optB88-vdW single point on a slab in our DFT code, with a search for lower electronic states, 2 runs (94 to 111 atoms): 161 to 176 s each on 16 vCPUs (Intel Xeon).", "RPBE single point on a slab in our DFT code, with a search for lower electronic states, 2 runs (94 to 111 atoms): 34 to 121 s each on 16 vCPUs (AMD EPYC, Intel Xeon).", "rev-vdW-DF2 force constants of an adsorbate by finite differences in our DFT code, 3 runs (111 atoms): 747 to 1,389 s each on 16 vCPUs (AMD EPYC, Intel Xeon)."]}